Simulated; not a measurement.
{"material": "amorphous Ba₀.₈Al₀.₂O₁.₁ on 4H-SiC", "family": "amorphous insulators on GaN and silicon carbide", "design": {"channel": "4H-SiC", "host": "Ba", "guest": "Al", "share": 0.2, "nitrogen": 0}, "what": "one cell of amorphous Ba₀.₈Al₀.₂O₁.₁", "formula": "Al10Ba40O55", "method": "Quenched from the melt with the learned potential PET-MAD, which also gave the vibrations, and relaxed with its cell in r²SCAN (our DFT code). The gap with vibrations is from one snapshot, so its difference from the gap at rest is noisy. A gap is at Γ. It passes over one filled level for every 20 anions, and up to as many empty ones that are spread over fewer than ten atoms. Our DFT code is version 0.2.0, and VASP is version 6.6.1, in our patched build r10. PET-MAD gives forces in two ways, as the gradient of its energy and by a quicker direct prediction, which needn't agree with it. This cell was quenched with the gradient, and the glasses in the method's own check against measurements with the direct forces. The optical permittivity is from r²SCAN in VASP.", "check_against_measurements": {"summary": "Barriers for holes were compared with 18 photoemission values from three groups, mostly of simple oxides on GaN. A change of insulator within one group's values was 0.63 eV off, against 1.03 eV for predicting no change, but among the metal oxides alone it was hardly better than predicting no change. Barriers for electrons failed the same check (1.6 eV off, no better than no change), and oxynitrides, the interface's own dipole and the other properties are unchecked.", "properties": {"barrier for holes": {"bar": "missed, with an error in a change of 0.63 eV, where 0.5 was allowed and predicting no change gives 1.03", "least_change_taken_as_resolved": "0.65 eV"}}, "failed": {"barrier for electrons": "an error in a change of 1.63 eV, against a bar of 0.50 and 1.60 for predicting no change"}}, "known_limit": "Against 12 measured cases on GaN and SiC, ten of this method's conduction edges were within about 0.8 eV, as often high as low. MgO's was about 3 eV too low, and that of an oxide of Al and Ti 1.5 eV too high. So a change in the barrier for electrons between insulators was no better than predicting none.", "caveats": ["By our own rule, a cell is partly crystallised if its cations' strongest Bragg peak is over half a perfect crystal's. Glassy ones have 0.15 to 0.4 of it, and some lie between.", "The hybrid's gaps of these glasses can miss those of real films by about 2 eV either way. Silica's is 9.9 eV against a measured 8.9 (Afanas'ev and Stesmans, 2000), and MgO's barriers on GaN are 2.3 eV for holes and 0.1 for electrons, against a measured 1.2 and 2.8 (Supardan and colleagues, 2019)."], "quench_ps": 13.8, "partly_crystallised": false, "density_g_cm3": 5.038, "optical_permittivity_zz": 3.433, "gap_ev": {"r2scan": 2.902, "hse06": 3.791, "dielectric_dependent_pbe0": 4.854, "dielectric_dependent_pbe0_with_vibrations": 4.591}, "cations": {"Al": {"anions_around": 4.0, "median_bond_angstrom": 1.771}, "Ba": {"anions_around": 5.1, "median_bond_angstrom": 2.676}}, "largest_force_left_ev_angstrom": 0.046, "structure_from_learned_potential": {"lattice_angstrom": [[13.098, 0.0, 0.0], [0.0, 13.098, 0.0], [0.0, 0.0, 13.098]], "sites_fractional": [["O", 0.791, 0.2069, 0.4039], ["Al", 0.1339, 0.6044, 0.0364], ["Ba", 0.8458, 0.9719, 0.7457], ["Ba", 0.8731, 0.5194, 0.4583], ["Al", 0.0825, 0.3151, 0.4049], ["Ba", 0.2334, 0.167, 0.5609], ["O", 0.7959, 0.6336, 0.0636], ["O", 0.5245, 0.2189, 0.8871], ["O", 0.4409, 0.4098, 0.4973], ["O", 0.3182, 0.9596, 0.9245], ["O", 0.3457, 0.8767, 0.1935], ["O", 0.0288, 0.1853, 0.3899], ["Ba", 0.9358, 0.732, 0.9429], ["Ba", 0.8965, 0.5158, 0.1737], ["O", 0.1843, 0.4918, 0.0948], ["Ba", 0.9354, 0.3076, 0.6194], ["Al", 0.0352, 0.6989, 0.4718], ["Ba", 0.113, 0.3103, 0.134], ["Al", 0.3874, 0.7982, 0.2915], ["Ba", 0.374, 0.3396, 0.3032], ["O", 0.9365, 0.6903, 0.5648], ["O", 0.581, 0.7617, 0.4963], ["O", 0.052, 0.6604, 0.1277], ["O", 0.3669, 0.269, 0.6561], ["O", 0.7667, 0.7839, 0.6651], ["Al", 0.9063, 0.242, 0.3495], ["Ba", 0.6796, 0.0822, 0.5385], ["O", 0.7616, 0.4068, 0.5761], ["O", 0.2918, 0.5115, 0.7517], ["Ba", 0.6313, 0.6, 0.9308], ["O", 0.0598, 0.5767, 0.9261], ["O", 0.4895, 0.4963, 0.2639], ["Ba", 0.6296, 0.6169, 0.2121], ["Ba", 0.5563, 0.3117, 0.0624], ["O", 0.9879, 0.6411, 0.3577], ["Ba", 0.0292, 0.06, 0.2101], ["O", 0.6193, 0.9561, 0.3997], ["Ba", 0.6973, 0.5687, 0.6721], ["Ba", 0.4742, 0.8814, 0.0452], ["O", 0.0064, 0.0085, 0.8735], ["O", 0.1751, 0.9918, 0.6043], ["Ba", 0.357, 0.6795, 0.8286], ["O", 0.1785, 0.2488, 0.966], ["Ba", 0.4664, 0.411, 0.7968], ["Ba", 0.3686, 0.0635, 0.2881], ["O", 0.2376, 0.685, 0.0017], ["O", 0.868, 0.6208, 0.7655], ["O", 0.6826, 0.4434, 0.814], ["O", 0.0077, 0.9102, 0.0734], ["Ba", 0.1577, 0.9211, 0.7813], ["Ba", 0.097, 0.6291, 0.7192], ["O", 0.9808, 0.8013, 0.7503], ["O", 0.856, 0.1792, 0.7391], ["O", 0.6193, 0.0238, 0.7327], ["Ba", 0.1802, 0.419, 0.88], ["Ba", 0.6875, 0.272, 0.7335], ["Ba", 0.4673, 0.5976, 0.4248], ["Ba", 0.5846, 0.8268, 0.6817], ["Ba", 0.1637, 0.5728, 0.294], ["Ba", 0.3172, 0.1395, 0.0208], ["O", 0.9065, 0.2157, 0.219], ["O", 0.322, 0.6855, 0.3209], ["Ba", 0.7847, 0.8247, 0.4573], ["O", 0.8358, 0.9083, 0.2679], ["O", 0.7549, 0.5123, 0.3141], ["O", 0.4336, 0.2101, 0.1744], ["O", 0.2395, 0.7611, 0.7079], ["Ba", 0.2473, 0.8174, 0.525], ["O", 0.958, 0.3657, 0.3761], ["O", 0.206, 0.0952, 0.1786], ["Al", 0.8608, 0.2281, 0.0924], ["Ba", 0.8837, 0.461, 0.8797], ["Ba", 0.2054, 0.8702, 0.058], ["Ba", 0.3834, 0.5791, 0.1018], ["O", 0.5237, 0.7719, 0.2897], ["O", 0.9115, 0.1099, 0.0398], ["O", 0.5315, 0.7057, 0.0529], ["Ba", 0.9946, 0.8003, 0.246], ["O", 0.5435, 0.6583, 0.7652], ["O", 0.1741, 0.368, 0.3241], ["O", 0.8408, 0.9755, 0.549], ["O", 0.1185, 0.3231, 0.5324], ["O", 0.9263, 0.3334, 0.0401], ["Ba", 0.6597, 0.3569, 0.4237], ["Al", 0.8866, 0.7295, 0.6868], ["Al", 0.9387, 0.9858, 0.9857], ["Ba", 0.452, 0.1057, 0.763], ["O", 0.6266, 0.9835, 0.0942], ["O", 0.4043, 0.8769, 0.4052], ["O", 0.0624, 0.8262, 0.4356], ["O", 0.1435, 0.6291, 0.5118], ["O", 0.4763, 0.4737, 0.974], ["O", 0.5705, 0.2451, 0.5755], ["Ba", 0.7455, 0.8361, 0.1094], ["Al", 0.5394, 0.8497, 0.4033], ["O", 0.388, 0.2024, 0.448], ["O", 0.729, 0.22, 0.0864], ["Al", 0.4457, 0.2807, 0.5452], ["Ba", 0.6899, 0.0826, 0.9489], ["Ba", 0.7147, 0.0654, 0.2529], ["Ba", 0.0121, 0.0035, 0.4973], ["Ba", 0.0061, 0.2016, 0.8763], ["Ba", 0.2555, 0.4558, 0.5764], ["O", 0.823, 0.9223, 0.9554], ["O", 0.0197, 0.3827, 0.773]]}, "structure_after_r2scan": {"lattice_angstrom": [[13.149, -0.007, -0.691], [-0.007, 13.089, 0.054], [-0.691, 0.054, 12.758]], "sites_fractional": [["O", 0.8319, 0.1858, 0.3947], ["Al", 0.1373, 0.6066, 0.0173], ["Ba", 0.8543, 0.9506, 0.7623], ["Ba", 0.8996, 0.4934, 0.491], ["Al", 0.0851, 0.3404, 0.4031], ["Ba", 0.2145, 0.1929, 0.5732], ["O", 0.7794, 0.634, 0.0821], ["O", 0.5202, 0.213, 0.9055], ["O", 0.4303, 0.4132, 0.5069], ["O", 0.3188, 0.9883, 0.9146], ["O", 0.2913, 0.9204, 0.2176], ["O", 0.062, 0.2013, 0.4021], ["Ba", 0.9133, 0.7009, 0.9351], ["Ba", 0.8754, 0.4988, 0.1978], ["O", 0.1975, 0.507, 0.0963], ["Ba", 0.9271, 0.2503, 0.6076], ["Al", 0.019, 0.7, 0.4574], ["Ba", 0.1227, 0.3258, 0.1304], ["Al", 0.3558, 0.8261, 0.2965], ["Ba", 0.3696, 0.3466, 0.303], ["O", 0.9285, 0.6895, 0.5524], ["O", 0.5952, 0.7416, 0.4504], ["O", 0.0647, 0.6862, 0.095], ["O", 0.3886, 0.26, 0.6699], ["O", 0.7638, 0.7773, 0.6617], ["Al", 0.9342, 0.2288, 0.3316], ["Ba", 0.6818, 0.0735, 0.5607], ["O", 0.7784, 0.3737, 0.5886], ["O", 0.2927, 0.5168, 0.7513], ["Ba", 0.6268, 0.5884, 0.9351], ["O", 0.0533, 0.5562, 0.9132], ["O", 0.4853, 0.5235, 0.2794], ["Ba", 0.6393, 0.6359, 0.2577], ["Ba", 0.5782, 0.3067, 0.0842], ["O", 0.9699, 0.6278, 0.3456], ["Ba", 0.1403, 0.069, 0.2527], ["O", 0.6063, 0.9619, 0.4067], ["Ba", 0.6826, 0.5558, 0.653], ["Ba", 0.4439, 0.8941, 0.0618], ["O", 0.0304, 0.9751, 0.914], ["O", 0.157, 0.0127, 0.5914], ["Ba", 0.3752, 0.6855, 0.828], ["O", 0.1883, 0.2491, 0.9645], ["Ba", 0.462, 0.4016, 0.8044], ["Ba", 0.4291, 0.0849, 0.334], ["O", 0.231, 0.6856, 0.967], ["O", 0.864, 0.5971, 0.7383], ["O", 0.67, 0.4427, 0.8076], ["O", 0.0288, 0.9487, 0.1329], ["Ba", 0.1638, 0.9348, 0.7778], ["Ba", 0.113, 0.6485, 0.7275], ["O", 0.9758, 0.7847, 0.7565], ["O", 0.836, 0.1584, 0.7455], ["O", 0.6122, 0.0074, 0.7374], ["Ba", 0.1795, 0.4116, 0.8633], ["Ba", 0.68, 0.2726, 0.7263], ["Ba", 0.4444, 0.607, 0.4346], ["Ba", 0.5802, 0.821, 0.6587], ["Ba", 0.1513, 0.593, 0.2792], ["Ba", 0.3374, 0.1536, 0.0229], ["O", 0.9536, 0.181, 0.2091], ["O", 0.2992, 0.709, 0.3188], ["Ba", 0.7834, 0.8233, 0.4547], ["O", 0.7741, 0.8652, 0.2567], ["O", 0.752, 0.499, 0.3356], ["O", 0.5385, 0.2216, 0.2617], ["O", 0.2492, 0.7848, 0.7037], ["Ba", 0.2305, 0.832, 0.515], ["O", 0.9594, 0.3633, 0.3398], ["O", 0.2709, 0.1861, 0.2004], ["Al", 0.8784, 0.2087, 0.0888], ["Ba", 0.8917, 0.4335, 0.8522], ["Ba", 0.1738, 0.8596, 0.0469], ["Ba", 0.3906, 0.588, 0.0998], ["O", 0.4835, 0.8113, 0.2583], ["O", 0.8882, 0.0964, 0.0126], ["O", 0.5108, 0.7237, 0.0144], ["Ba", 0.9455, 0.7956, 0.2179], ["O", 0.5465, 0.6573, 0.7427], ["O", 0.1799, 0.3979, 0.3384], ["O", 0.8484, 0.978, 0.5631], ["O", 0.0947, 0.3691, 0.5361], ["O", 0.9376, 0.311, 0.0278], ["Ba", 0.6667, 0.3308, 0.401], ["Al", 0.8827, 0.7152, 0.677], ["Al", 0.9487, 0.9755, 0.0163], ["Ba", 0.4431, 0.0891, 0.7745], ["O", 0.6035, 0.9966, 0.0746], ["O", 0.4084, 0.8719, 0.4262], ["O", 0.0326, 0.8272, 0.4149], ["O", 0.1362, 0.647, 0.5114], ["O", 0.4883, 0.4694, 0.9931], ["O", 0.5676, 0.2373, 0.5509], ["Ba", 0.6984, 0.8245, 0.075], ["Al", 0.5353, 0.85, 0.3876], ["O", 0.3586, 0.2103, 0.4559], ["O", 0.7483, 0.2205, 0.1022], ["Al", 0.4416, 0.2817, 0.5484], ["Ba", 0.6887, 0.0877, 0.9384], ["Ba", 0.7064, 0.0628, 0.2464], ["Ba", 0.9902, 0.0079, 0.4692], ["Ba", 0.0113, 0.178, 0.8842], ["Ba", 0.2498, 0.4811, 0.5616], ["O", 0.8512, 0.8841, 0.9852], ["O", 0.0199, 0.3377, 0.7671]]}, "run_times": ["r²SCAN and HSE06 on the channel's crystal in our DFT code (8 atoms): 8 s on 16 vCPUs (Intel Xeon).", "melt and quench of the insulator on the channel with PET-MAD, 10 runs (264 atoms): 744 to 1,580 s each on 16 vCPUs (AMD EPYC, Intel Xeon).", "r²SCAN relaxation of the stack in our DFT code, 10 runs (360 atoms): 208 to 429 s each on 16 vCPUs (AMD EPYC, Intel Xeon).", "melt, quench and vibrations of the glass with PET-MAD, on its energy's gradient, 6 runs (105 atoms): 3,170 to 4,143 s each on 4 vCPUs (AMD EPYC).", "r²SCAN relaxation of the glass in our DFT code, 6 runs (105 atoms): 241 to 567 s each on 16 vCPUs (AMD EPYC).", "levels of the glass in our DFT code, once with HSE06 and twice with dielectric-dependent PBE0, 6 runs (105 atoms): 281 to 592 s each on 16 vCPUs (AMD EPYC, Intel Xeon)."]}